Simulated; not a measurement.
{"formula": "NbNiP2", "space_group": "Pnma", "property": "orbital make-up of the electronic states", "method": {"name": "r²SCAN, with Löwdin's projections of the states", "program": "our DFT code", "known_error": "In our tests on 61 crystals, our DFT code and VASP agreed within 0.05 eV on a centre and 1 point on a share nine times in ten, but another choice of orbitals often changes a share by 10 to 60% of itself, and typically moves a centre by 0.1 eV, or by 0.3 for an early metal's d and 0.7 for a metal's p."}, "notes": ["Our DFT code projects the states on free atoms' orbitals, made orthogonal by Löwdin's method, and our own script averages over energy, so counts and shares are approximate.", "A shell's centre is the mean energy of the middle 80% of its filled states, over all its element's atoms, and its marks are the means around their 10% and 90% points. Its count includes its share of the bonds, so a formally empty shell has one too.", "Energies are from the Fermi level, and states are counted down to −12 eV, or −17 for Nb 4d and P 3p. A shell may have gaps between its marks, so its centre is a mean and needn't be a level. Weight in a distant band can pull a mark far out, and the centre too.", "Densities of states are of both spins, and are converged to about 5%, except beside narrow peaks and in dips. Those at the Fermi level are averaged over about 0.1 eV, so beside a steep edge they take in its tail.", "The rest of the states lies in shells that aren't named, such as most elements' outer s, or in no orbital, as between the atoms. Most metals' empty p shells aren't projected on, so their neighbours' counts and shares take in part of that weight.", "The remaining notes are on the crystal's structure and ground state.", "A real form can lie above another if it is made at high pressure or temperature. DFT can also misrank two forms, as r²SCAN puts rutile above anatase, and hcp Co above bcc."], "caution": "The crystal's structure or ground state is in some doubt; see the notes after the results.", "values": {"filled_shells": {"Nb 4d": {"electrons_per_atom": 4.4, "centre_eV": -3.48, "lower_mark_eV": null, "upper_mark_eV": -0.9}, "Ni 3d": {"electrons_per_atom": 8.8, "centre_eV": -2.84, "lower_mark_eV": -4.9, "upper_mark_eV": -1.3}, "P 3p": {"electrons_per_atom": 3.6, "centre_eV": -4.62, "lower_mark_eV": -7.3, "upper_mark_eV": -1.7}}, "states_at_the_fermi_level_per_eV_per_atom": 0.31, "mean_states_per_eV_per_atom_in_ranges_from_the_fermi_level": {"−1.5 to 0 eV": 0.5, "−0.3 to 0 eV": 0.3, "0 to 0.3 eV": 0.33, "0 to 1.5 eV": 0.41}, "shares_at_the_fermi_level_percent": {"Nb 4d": 36, "Ni 3d": 29, "P 3p": 27, "the rest": 8}, "states_at_the_fermi_level_per_eV_per_atom_of_its_element": {"Nb 4d": 0.45, "Ni 3d": 0.37, "P 3p": 0.17}}, "structure": {"cell": {"a": 5.393, "b": 3.339, "c": 12.187}, "sites": [["Nb", "4c", 0.0142, 0.25, 0.1702], ["Ni", "4c", 0.017, 0.25, 0.4147], ["P", "4c", 0.1375, 0.25, 0.6901], ["P", "4c", 0.1949, 0.25, 0.9633]], "relaxed_in": "r²SCAN", "starting_structure": "a measured one from the Crystallography Open Database"}, "ground_state": {"method": "r²SCAN", "program": "our DFT code", "energy_above_hull_meV_per_atom": 11, "magnetic_order": "none"}, "notes_on_the_results": {"notes": ["Part of Nb 4d lies far down, among the s bands, which pull its lower mark down to −8.9 eV, so that isn't given as a value.", "Within 1.5 eV of the Fermi level the density of states, per eV and atom and averaged over about 0.1 eV, is highest (0.88) at −1.35 eV. It stays above half of that from −1.68 to −0.83 eV. Within 1.5 eV of the Fermi level it is lowest (0.23) at −0.40 eV.", "The remaining notes are on the crystal's structure and ground state.", "The crystal lies 11 meV per atom above another structure of this formula, one built by analogy with a form of WNiP₂, in space group P6_3/mmc."]}, "run_times": {"this_property": ["Our DFT code, r²SCAN single point with density of states (16 atoms, 231 k-points, 1,440-point k-mesh for the density of states): 27 s on 16 vCPUs (AMD EPYC)."]}}